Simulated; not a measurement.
{"formula": "MnV2SbO8", "space_group": "Cmmm", "property": "magnetic ordering temperature, exchange couplings and magnons", "method": {"name": "r²SCAN+U (U = 1.7 eV on Mn and 1 eV on V) fit to collinear orders' energies, with a classical Monte Carlo", "program": "The DFT code and UppASD 6.0.2", "known_error": "On oxides and fluorides with a U it was mostly too low, and came within a quarter of the measured ordering temperature for 7 of 9 in our first test but only 1 of 11 in a second, where it gave 0.1 to 2 times the measured one, and it was far too high for a ferromagnetic iodide."}, "notes": ["The couplings are from the energies of collinear orders, with the relaxed crystal held. 25 runs were made, in cells of up to 24 atoms. The k-meshes have 75 to 150 points.", "The Curie–Weiss temperature is much rougher than an ordering temperature, and can have the wrong sign where couplings compete.", "A coupling's neighbours are the number of such pairs that an atom of its first site has, on average.", "With a U the couplings and magnons may still be too strong. Classical spins order too low, which can hide that in the temperature.", "The values leave out spin–orbit coupling.", "The remaining notes are on the crystal's structure and ground state.", "In our tests on oxides, the gap in r²SCAN with a U missed measured ones by 0.5 eV on average, and was about as often too wide as too narrow.", "r²SCAN+U can choose the wrong magnetic order, or give one to a crystal that really has none."], "caution": "The crystal's structure or ground state is in some doubt; see the notes after the results.", "values": {"curie_temperature_K": 252, "mean_field_temperature_K": 374, "curie_weiss_temperature_K": 244, "model_keeps_the_order": true, "magnon_bandwidth_meV": 212, "spin_wave_stiffness_meV_Å2": 157, "exchange_stiffness_pJ_per_m": 3.1, "mean_spins_with_what_they_induce_μB": {"Mn": 4.0, "V": 1.0}, "chief_couplings": [{"pair": "V–V", "distance_Å": 2.98, "neighbours": 1, "J_meV": 0.8}, {"pair": "V–V", "distance_Å": 3.16, "neighbours": 1, "J_meV": 5.9}, {"pair": "V–V", "distance_Å": 5.39, "neighbours": 4, "J_meV": 0.14}, {"pair": "V–V", "distance_Å": 5.49, "neighbours": 4, "J_meV": 0.2}, {"pair": "V–V", "distance_Å": 6.34, "neighbours": 2, "J_meV": -1.7}, {"pair": "V–V", "distance_Å": 7.0, "neighbours": 2, "J_meV": -1.6}, {"pair": "Mn–V", "distance_Å": 3.5, "neighbours": 4, "J_meV": 17.6}, {"pair": "Mn–V", "distance_Å": 3.52, "neighbours": 4, "J_meV": 14.4}, {"pair": "Mn–V", "distance_Å": 5.63, "neighbours": 4, "J_meV": 0.8}, {"pair": "Mn–V", "distance_Å": 5.63, "neighbours": 4, "J_meV": 0.2}, {"pair": "Mn–Mn", "distance_Å": 4.49, "neighbours": 4, "J_meV": 1.2}]}, "structure": {"cell": {"a": 6.335, "b": 6.369, "c": 6.142}, "sites": [["Mn", "2a", 0, 0, 0], ["V", "4l", 0, 0.5, 0.2427], ["Sb", "2d", 0, 0, 0.5], ["O", "4g", 0.3055, 0, 0], ["O", "4h", 0.3073, 0, 0.5], ["O", "8n", 0, 0.205, 0.2558]], "relaxed_in": "r²SCAN+U (U = 1.7 eV on Mn and 1 eV on V)", "starting_structure": "a calculated one from the Alexandria database"}, "ground_state": {"method": "r²SCAN+U", "program": "dft", "energy_above_hull_meV_per_atom": 22, "magnetic_order": "ferromagnetic"}, "notes_on_the_results": {"notes": ["They are fitted to E = −Σ J e·e over pairs of unit vectors, so a positive J favours parallel spins. There are 16 couplings, out to 7.1 Å, which take in those of longer bonds. Of the couplings, 5 are too small to tell from none, and taken as none. The fit has no separate term for 3 bonds within that reach, the shortest at 6.37 Å, so their couplings are either missing or taken in by others. The fit misses the energies by 0.25 meV per spin, where those energies span 90 meV per spin.", "All of one atom's couplings add up to: Mn +137, V +67.5 meV.", "In the model this order is stable against every small turn, so no spiral, canting or other order lies lower.", "The magnons are from linear spin-wave theory without anisotropy. Their stiffness is the geometric mean of three principal values that run from 110 to 220 meV Å².", "With the same couplings, quantum spins that all had one S would have mean-field and Curie–Weiss temperatures (S + 1)/S times as large as these classical ones. But the model's moments differ in size, and if the real spins do too, no such factor holds.", "The remaining notes are on the crystal's structure and ground state.", "The gap depends on the magnetic order: on the k-points of the final runs in r²SCAN+U, an order with opposed spins at +6.7 meV per Mn or V atom has a gap about 0.5 eV wider than the given order's."]}, "run_times": {"this_property": ["r²SCAN+U single point, 8 runs (spin-polarised): from 16 s (12 atoms, 150 k-points) to 46 s (24 atoms, 75 k-points) on 4 vCPUs (AMD EPYC), summing to 3.4 min.", "r²SCAN+U single point, 17 runs (24 atoms, spin-polarised): from 10 s (96 k-points) to 23 s (80 k-points) on 16 vCPUs (AMD EPYC), summing to 4.0 min.", "UppASD, classical Heisenberg Monte Carlo temperature scan with the model's ground state and spin waves (3 spins and 32 couplings per cell, supercells of some thousands of spins): 15 s on 16 vCPUs (Intel Xeon).", "Together these used 82 vCPU-minutes."]}}